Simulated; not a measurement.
{"formula": "Sc3O3(PO4)", "space_group": "R3m", "property": "lattice thermal conductivity", "of": {"temperature_K": 300}, "method": {"name": "the phonons' Boltzmann equation by relaxation times, with three-phonon and isotope scattering, and wave-like tunnelling between branches, on forces from r²SCAN", "program": "The DFT code and phono3py 4.13, with our own scripts for the force constants", "known_error": "In our tests near 300 K, some in PBEsol, crystals that were too anharmonic for this method or had imaginary modes came out at 0.3 to 4 times the measured value."}, "notes": ["The crystal is taken as perfectly ordered, and any mixing of its elements on one kind of site, as in a solid solution, would usually lower the conductivity, and greatly if their masses differ widely.", "An element's sites are numbered in the order in which the structure lists them.", "The remaining notes are on the crystal's structure and ground state.", "The gap in r²SCAN is typically 20 to 30% too narrow, by our tests."], "caution": "Some of these results are doubtful; see the notes after them.", "values": {"conductivity_W_per_m_K": null}, "structure": {"cell": {"a": 8.317, "c": 7.214}, "sites": [["Sc", "9b", 0.1317, 0.8683, 0], ["P", "3a", 0, 0, 0.5974], ["O", "3a", 0, 0, 0.8158], ["O", "9b", 0.2079, 0.7921, 0.7694], ["O", "9b", 0.2321, 0.7679, 0.1987]], "relaxed_in": "r²SCAN", "starting_structure": "a calculated one from the Open Quantum Materials Database"}, "ground_state": {"method": "r²SCAN", "program": "dft", "energy_above_hull_meV_per_atom": 79, "magnetic_order": "none"}, "notes_on_the_results": {"notes": ["The conductivity isn't settled, since the fitted force constants give imaginary phonons, among them one of 16i cm⁻¹ at Γ, moving the atoms mostly perpendicular to c, with 77% of its kinetic energy on O (66% on O3 and 11% on O2) and 23% on Sc, so the crystal may be unstable at 0 K in this method, though the error from the fit or the k-points can be as large in a soft mode.", "With the imaginary modes simply left out, phono3py gives 4.2 W/(m K) at 300 K, as a mean over directions, with principal values from 4.0 to 4.3. That is by relaxation times and tunnelling, and without four-phonon scattering. It may be far off, and counts as no value. In our test in DFT, five real crystals with modes of up to 110i cm⁻¹ came out at 0.3 to 1.9 times their measured conductivities.", "Its harmonic spectrum, by frozen waves, leaves it unsettled whether any mode is imaginary. The lowest came out at 10i cm⁻¹ at Γ."]}, "run_times": {"this_property": ["Drawing of randomly displaced supercells: 1 s on 4 vCPUs (AMD EPYC).", "r²SCAN single point, 42 runs: from 8 s (55 atoms, 2×2×2 k-mesh) to 13 s (55 atoms, 9 k-points) on 16 vCPUs (AMD EPYC), summing to 7.2 min.", "r²SCAN single point, 90 runs: from 11 s (33 atoms, 6 k-points) to 31 s (55 atoms, 6 k-points) on 4 vCPUs, summing to 29 min.", "r²SCAN DFPT permittivity and Born charges with their ground state (11 atoms, 80 k-points, further k-points of its own for the field's response): 10 s on 16 vCPUs (AMD EPYC).", "phono3py, harmonic phonons, after a fit of force constants to given forces (11 atoms, 1,029 q-points): 47 s on 16 vCPUs (AMD EPYC).", "phono3py, phonon Boltzmann transport by relaxation times with three-phonon scattering, after a fit of force constants to given forces (11 atoms, 1,029 q-points): 2.5 min on 16 vCPUs (AMD EPYC).", "Together these used 4.8 vCPU-hours."]}}